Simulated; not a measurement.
{"formula": "Al2Se3", "space_group": "Cc", "property": "Pockels effect", "method": {"name": "r²SCAN perturbation theory for χ⁽²⁾, the Raman tensors, the Born charges and the vibrations at Γ, in a clamped cell at 0 K and at low optical frequency", "program": "The DFT code, with our own scripts for combining those by Veithen, Gonze and Ghosez's formula", "known_error": "In our tests on ten bulk crystals with gaps over 1.5 eV in r²SCAN, a main entry was typically 16% from the measured one and 0.6 to 1.3 times it, but three or four times off against films of AlN and GaN, and other entries were rougher."}, "notes": ["r is in Voigt's notation, with x along a, y along b and z normal to both. Symmetry gives the entries that aren't listed, and all change sign in the inverted crystal.", "Each largest value is over all polarisations of the light and directions of the field. The field's sense, which isn't given, is the one that makes r positive, and its parts' signs follow that.", "A field E changes the refractive index n by −n³rE/2.", "The electrons' and the ions' parts are given for the six largest entries only.", "The remaining notes are on the crystal's structure and ground state.", "The gap in r²SCAN is typically 20 to 30% too narrow, by our tests."], "values": {"largest_r_pm_per_V": 1.78, "largest_n3r_pm_per_V": 22.3, "largest_n3r_over_the_permittivity_along_the_field_pm_per_V": 2.2, "of_the_largest_r": {"light_polarised": "at θ = 79° from z and φ = 180° from x", "field": "at θ = 20° from z and φ = 180° from x", "electrons_part_pm_per_V": 0.81, "ions_part_pm_per_V": 0.97, "clamped_permittivity_along_the_field": 10.3, "vibrations_that_give_most": [{"frequency_cm-1": 56, "part_pm_per_V": 1.4, "kinetic_energy": "92% on Se"}, {"frequency_cm-1": 153, "part_pm_per_V": -0.34, "kinetic_energy": "92% on Se"}]}, "of_the_largest_n3r": {"light_polarised": "at θ = 10° from z and φ = 0° from x", "field": "at θ = 16° from z and φ = 180° from x", "refractive_index": 2.327, "r_pm_per_V": 1.77, "electrons_part_pm_per_V": 1.18, "ions_part_pm_per_V": 0.59, "vibrations_that_give_most": [{"frequency_cm-1": 56, "part_pm_per_V": 1.18, "kinetic_energy": "92% on Se"}, {"frequency_cm-1": 297, "part_pm_per_V": -0.87, "kinetic_energy": "74% on Al and 26% on Se"}]}, "of_the_largest_n3r_over_the_permittivity": {"light_polarised": "at θ = 6° from z and φ = 0° from x", "field": "at θ = 1° from z and φ = 180° from x", "refractive_index": 2.329, "r_pm_per_V": 1.71, "electrons_part_pm_per_V": 1.21, "ions_part_pm_per_V": 0.5, "clamped_permittivity_along_the_field": 9.8, "vibrations_that_give_most": [{"frequency_cm-1": 56, "part_pm_per_V": 1.1, "kinetic_energy": "92% on Se"}, {"frequency_cm-1": 297, "part_pm_per_V": -0.82, "kinetic_energy": "74% on Al and 26% on Se"}]}, "r_pm_per_V": {"r33": 1.65, "r13": -1.64, "r51": -0.84, "r42": -0.72, "r23": -0.49, "r53": 0.42, "r11": 0.3, "r31": -0.23, "r62": -0.04, "r21": 0.04}, "electrons_parts_pm_per_V": {"r33": 1.19, "r13": -0.77, "r51": -0.75, "r42": -0.52, "r23": -0.53, "r53": 0.21}, "ions_parts_pm_per_V": {"r33": 0.46, "r13": -0.86, "r51": -0.09, "r42": -0.2, "r23": 0.05, "r53": 0.22}, "refractive_indices_for_light_polarised": {"at θ = 71° from z and φ = 0° from x": 2.284, "along b": 2.309, "at θ = 19° from z and φ = 180° from x": 2.34}}, "structure": {"cell": {"a": 11.824, "b": 6.78, "c": 7.392, "beta": 121.09}, "sites": [["Al", "4a", 0, 0.0657, 0], ["Al", "4a", 0.1589, 0.4035, 0.4879], ["Se", "4a", 0.0292, 0.4139, 0.1035], ["Se", "4a", 0.2021, 0.0889, 0.6288], ["Se", "4a", 0.3628, 0.4112, 0.1152]], "relaxed_in": "r²SCAN", "starting_structure": "a measured one from the Crystallography Open Database"}, "ground_state": {"method": "r²SCAN", "program": "dft", "energy_above_hull_meV_per_atom": 0, "magnetic_order": "none"}, "notes_on_the_results": {"notes": ["The electrons' response keeps r²SCAN's own gap, which is about 2.5 eV on its k-mesh, though a mesh can miss the band edges. The cell is clamped, as above its acoustic resonances, so the part that a piezoelectric strain adds is left out."]}, "run_times": {"this_property": ["r²SCAN DFPT Raman tensors and χ⁽²⁾ with their ground state (10 atoms, 48 k-points, 5×5×5 k-mesh for the density and further k-points of its own for the field's response): 2.1 min on 16 vCPUs (AMD EPYC).", "r²SCAN DFPT Γ-point phonons, permittivity and Born charges with their ground state (10 atoms, 60 k-points, further k-points of its own for the field's response): 46 s on 16 vCPUs (AMD EPYC).", "Together these used 45 vCPU-minutes."]}}